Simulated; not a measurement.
{"material": "RhPb₂ on 6H-SiC(0001)", "family": "contacts to silicon carbide", "design": {"semiconductor": "6H-SiC", "face": "(0001)", "contact": "RhPb2"}, "name": "RhPb₂ on 6H-SiC(0001)", "semiconductor": "6H-SiC", "semiconductor_face": "(0001)", "contact": "RhPb2", "contact_structure": "relaxed from COD 1524519", "contact_space_group": "I4/mcm", "spin": "none, so any magnetic order is left out", "terminating_element": null, "segregated_element": null, "method": "Periodic cells of alternating semiconductor and contact, each with two interfaces and its own orientation of the contact, which takes the strain. The learned potential PET-MAD chose each cell's endings and arrangement. Our DFT code then relaxed all but the semiconductor's middle in r²SCAN (PAW, 480 eV). A barrier joins r²SCAN's Fermi level to the bulk's HSE06 band edges through the electrostatic potential in that middle, with spin–orbit coupling in the valence edge. It is the named face's, and the interface energy is the mean of that face's and the opposite one's. The interface energy is against the bulk semiconductor and the strained contact, whose strain energy is the learned potential's, at the chemical potentials given, which are in the middle of any range that is left free, and against the pure element for any added atoms. That with no reservoir has each cell at the potentials that favour it least, of those that the two crystals allow. A relaxation has settled once its forces are under 0.12 eV/Å and the next step promises under 0.03 eV, or once they are under 0.35 eV/Å and two steps have gained under 0.03 eV.", "check_against_measurements": {"summary": "This method failed its comparison with measurements on such contacts. Against 8 published barriers of cleanly laid or reacted contacts on bare 6H-SiC, it was 0.39 eV off (root mean square), and 0.18 eV too high on average. Seven more, on oxygen-covered 3C-SiC, were 0.71 eV too low. Over all 15, the difference between two contacts was 0.51 eV off, which is worse than the 0.41 eV of predicting none, and had the right sign in only 12 of 23 pairs that differ by 0.2 eV or more. Most compounds, and interface energies, are unchecked. The calculated gaps are 0.11 to 0.14 eV under the measured ones in Hara's thesis (Kyoto University). So these values are this method's, and aren't known to be a real contact's.", "properties": {}}, "notes": ["on this polar face the barrier is rough, as the potential's slope in the semiconductor's middle is followed in a straight line to the face", "every interface is clean and at 0 K; the search lets the outer 3 to 4 Å of each crystal mix, which for a reactive metal can take up most or all of the contact, as that may be only 11 Å thick", "the search is short and can miss the lowest arrangement, and the barriers have no image lowering or band bending", "the k-mesh is shifted to leave out the zone's centre, so states at a band's very edge aren't sampled; a negative barrier means that the Fermi level lies in the band, and its size is rough", "VASP supplied the band edges' small steps from the k-mesh to the true extrema, and the spin–orbit shift", "the search could add or remove outer atoms, so the element that meets the contact needn't be the one that usually ends this face"], "electron_barrier_eV": 1.15, "hole_barrier_eV": 1.76, "hse06_band_gap_eV": 2.91, "interface_energy_J_per_m2": 1.18, "interface_energy_with_no_reservoir_J_per_m2": 1.61, "values_are": "means over the cells", "cells_without_a_result": 0, "barrier_standard_error_eV": 0.14, "barrier_standard_error_is": "from the 0.27 eV by which such a contact's cells usually scatter", "chemical_potentials_against_the_elements_eV": {"Si": -0.36, "C": -0.36, "Rh": -0.17, "Pb": -0.08}, "cells": [{"contact_face": "(112)", "contact_strains_percent": [-2.9, -4.7], "area_angstrom2": 49.2, "formula": "C48Pb19Rh14Si53", "electron_barrier_eV": 1.32, "hole_barrier_eV": 1.59, "interface_energy_J_per_m2": 1.09, "rough_electron_barrier_at_the_opposite_face_eV": 1.55, "k_mesh": [6, 4, 1], "largest_force_eV_per_angstrom": 0.068, "relaxation_settled": true, "thickest_mixed_layer_angstrom": 0.0, "contact_atoms": 33, "contact_atoms_over_3.6_angstrom_from_the_semiconductors": 20, "structure_from_the_learned_potential": {"lattice_angstrom": [[0.0, 5.329, 0.0], [-9.23, 0.0, 0.0], [-4.602, 1.047, 36.411]], "species": ["Pb", "Pb", "Pb", "Pb", "Rh", "Rh", "Rh", "Rh", "Pb", "Si", "Si", "Si", "Si", "Si", "C", "C", "C", "C", "C", "C", "Si", "Si", "Si", "Si", "Si", "Si", "C", "C", "C", "C", "C", "C", "Si", "Si", "Si", "Si", "Si", "Si", "C", "C", "C", "C", "C", "C", "Si", "Si", "Si", "Si", "Si", "Si", "C", "C", "C", "C", "C", "C", "Si", "Si", "Si", "Si", "Si", "Si", "C", "C", "C", "C", "C", "C", "Si", "Si", "Si", "Si", "Si", "Si", "C", "C", "C", "C", "C", "C", "Si", "Si", "Si", "Si", "Si", "Si", "C", "C", "C", "C", "C", "C", "Si", "Si", "Si", "Si", "Si", "Si", "C", "C", "C", "C", "C", "C", "Si", "Si", "Si", "Si", "Si", "Si", "Rh", "Rh", "Rh", "Rh", "Pb", "Pb", "Pb", "Pb", "Rh", "Rh", "Pb", "Pb", "Pb", "Pb", "Rh", "Rh", "Pb", "Pb", "Pb", "Pb", "Rh", "Rh", "Pb", "Pb"], "cartesian_positions_angstrom": [[-7.699, 3.139, -14.039], [-3.084, 3.778, -13.922], [-0.658, 0.281, -12.885], [-5.507, 0.284, -12.882], [-3.078, 4.559, -11.268], [-7.699, 0.79, -11.174], [-0.037, 3.379, -11.094], [-6.108, 3.367, -11.092], [-3.079, 1.924, -10.427], [-7.686, 4.319, -9.752], [-1.339, 4.751, -9.734], [-4.817, 4.75, -9.731], [-0.119, 1.542, -9.69], [-6.042, 1.533, -9.689], [-3.078, 1.791, -7.888], [-1.529, 4.452, -7.875], [-4.625, 4.451, -7.873], [-7.692, 4.422, -7.869], [-9.218, 1.766, -7.831], [-6.168, 1.764, -7.831], [-1.558, 2.664, -7.273], [-4.598, 2.662, -7.273], [-3.078, 0.031, -7.279], [-7.693, 2.651, -7.224], [-9.229, 5.321, -7.213], [-6.155, 5.32, -7.211], [-6.159, 5.324, -5.33], [-7.693, 2.666, -5.336], [-3.078, 5.331, -5.361], [-4.617, 2.667, -5.358], [0.003, -0.005, -5.331], [-1.538, 2.668, -5.358], [-7.692, 4.438, -4.707], [-0.005, 1.779, -4.72], [-4.61, 4.438, -4.724], [-6.15, 1.779, -4.72], [-1.545, 4.439, -4.724], [-3.077, 1.778, -4.733], [-7.692, 4.441, -2.831], [0.0, 1.776, -2.831], [-4.615, 4.441, -2.831], [-6.153, 1.776, -2.831], [-1.538, 4.441, -2.831], [-3.077, 1.776, -2.831], [0.0, 3.553, -2.204], [-1.538, 0.888, -2.204], [-6.153, 3.553, -2.204], [-7.692, 0.888, -2.204], [-3.077, 3.553, -2.204], [-4.615, 0.888, -2.204], [0.0, 3.553, -0.317], [-1.538, 0.888, -0.317], [-6.153, 3.553, -0.317], [-7.692, 0.888, -0.317], [-3.077, 3.553, -0.317], [-4.615, 0.888, -0.317], [-6.153, 5.329, 0.314], [-7.692, 2.664, 0.314], [-3.077, 5.329, 0.314], [-4.615, 2.664, 0.314], [0.0, 0.0, 0.314], [-1.538, 2.664, 0.314], [-6.153, 5.329, 2.206], [-7.692, 2.664, 2.206], [-3.077, 5.329, 2.206], [-4.615, 2.664, 2.206], [0.0, 0.0, 2.206], [-1.538, 2.664, 2.206], [0.0, 3.553, 2.831], [-1.538, 0.888, 2.831], [-6.153, 3.553, 2.831], [-7.692, 0.888, 2.831], [-3.077, 3.553, 2.831], [-4.615, 0.888, 2.831], [-0.003, 3.556, 4.714], [-1.541, 0.888, 4.729], [-6.151, 3.556, 4.714], [-7.692, 0.896, 4.716], [-3.077, 3.545, 4.723], [-4.612, 0.888, 4.729], [-7.692, 4.445, 5.329], [-0.001, 1.784, 5.345], [-4.61, 4.436, 5.347], [-6.152, 1.784, 5.345], [-1.544, 4.436, 5.347], [-3.077, 1.774, 5.371], [-7.691, 4.454, 7.202], [-6.157, 1.789, 7.235], [-4.608, 4.428, 7.237], [-9.228, 1.788, 7.235], [-1.546, 4.43, 7.237], [-3.076, 1.769, 7.287], [-6.148, 5.331, 7.828], [-0.005, 5.33, 7.829], [-7.692, 2.695, 7.856], [-3.078, 5.301, 7.893], [-4.633, 2.664, 7.899], [-1.52, 2.666, 7.899], [-6.142, 5.325, 9.683], [-0.013, 5.326, 9.685], [-7.692, 2.74, 9.763], [-3.08, 5.254, 9.775], [-4.663, 2.641, 9.844], [-1.494, 2.642, 9.844], [-3.078, 1.751, 10.27], [-7.692, 4.551, 10.397], [-9.11, 1.711, 10.414], [-6.274, 1.711, 10.413], [-1.451, 4.421, 10.504], [-4.705, 4.42, 10.505], [-3.074, 0.217, 11.99], [-7.686, 0.762, 12.271], [-0.72, 4.441, 12.904], [-5.43, 4.444, 12.901], [-1.217, 1.826, 13.027], [-4.93, 1.83, 13.028], [-7.689, 3.245, 13.663], [-3.074, 4.407, 14.522], [-0.787, 3.011, 15.626], [-5.355, 3.015, 15.628], [-6.166, 0.335, 15.605], [-9.209, 0.333, 15.606], [-3.072, 1.577, 16.459], [-7.688, 2.939, 17.286], [-0.788, 1.547, 18.179], [-5.361, 1.545, 18.178], [-4.571, 4.211, 18.247], [-1.57, 4.212, 18.248], [-7.687, 0.145, 19.081], [-3.072, 1.485, 20.139], [-5.382, 0.008, 20.787], [-0.758, 0.006, 20.794], [-9.285, 2.668, 20.758], [-6.088, 2.668, 20.756]]}, "structure_relaxed_in_r2scan": {"lattice_angstrom": [[0.0, 5.329, 0.0], [-9.23, 0.0, 0.0], [-4.607, 1.089, 36.379]], "species": ["Pb", "Pb", "Pb", "Pb", "Rh", "Rh", "Rh", "Rh", "Pb", "Si", "Si", "Si", "Si", "Si", "C", "C", "C", "C", "C", "C", "Si", "Si", "Si", "Si", "Si", "Si", "C", "C", "C", "C", "C", "C", "Si", "Si", "Si", "Si", "Si", "Si", "C", "C", "C", "C", "C", "C", "Si", "Si", "Si", "Si", "Si", "Si", "C", "C", "C", "C", "C", "C", "Si", "Si", "Si", "Si", "Si", "Si", "C", "C", "C", "C", "C", "C", "Si", "Si", "Si", "Si", "Si", "Si", "C", "C", "C", "C", "C", "C", "Si", "Si", "Si", "Si", "Si", "Si", "C", "C", "C", "C", "C", "C", "Si", "Si", "Si", "Si", "Si", "Si", "C", "C", "C", "C", "C", "C", "Si", "Si", "Si", "Si", "Si", "Si", "Rh", "Rh", "Rh", "Rh", "Pb", "Pb", "Pb", "Pb", "Rh", "Rh", "Pb", "Pb", "Pb", "Pb", "Rh", "Rh", "Pb", "Pb", "Pb", "Pb", "Rh", "Rh", "Pb", "Pb"], "cartesian_positions_angstrom": [[-7.693, 3.081, -13.948], [-3.079, 3.813, -13.935], [-0.63, 0.253, -12.882], [-5.526, 0.255, -12.88], [-3.078, 4.451, -11.24], [-7.694, 0.861, -11.184], [0.016, 3.378, -11.102], [-6.167, 3.375, -11.102], [-3.077, 1.843, -10.389], [-7.69, 4.396, -9.738], [-1.341, 4.707, -9.733], [-4.813, 4.706, -9.732], [-0.105, 1.548, -9.69], [-6.05, 1.546, -9.69], [-3.077, 1.789, -7.891], [-1.528, 4.454, -7.872], [-4.626, 4.453, -7.872], [-7.692, 4.434, -7.864], [-9.221, 1.767, -7.835], [-6.163, 1.767, -7.835], [-1.556, 2.665, -7.272], [-4.598, 2.665, -7.272], [-3.077, 0.027, -7.276], [-7.692, 2.659, -7.23], [-9.232, 5.326, -7.204], [-6.152, 5.326, -7.203], [-6.157, 5.326, -5.326], [-7.692, 2.668, -5.339], [-3.077, 5.332, -5.361], [-4.615, 2.667, -5.358], [0.004, -0.003, -5.327], [-1.539, 2.667, -5.358], [-7.692, 4.438, -4.707], [-0.003, 1.781, -4.719], [-4.609, 4.439, -4.724], [-6.15, 1.781, -4.719], [-1.544, 4.439, -4.724], [-3.077, 1.778, -4.731], [-7.692, 4.441, -2.831], [0.0, 1.776, -2.831], [-4.615, 4.441, -2.831], [-6.153, 1.776, -2.831], [-1.538, 4.441, -2.831], [-3.077, 1.776, -2.831], [0.0, 3.553, -2.204], [-1.538, 0.888, -2.204], [-6.153, 3.553, -2.204], [-7.692, 0.888, -2.204], [-3.077, 3.553, -2.204], [-4.615, 0.888, -2.204], [0.0, 3.553, -0.317], [-1.538, 0.888, -0.317], [-6.153, 3.553, -0.317], [-7.692, 0.888, -0.317], [-3.077, 3.553, -0.317], [-4.615, 0.888, -0.317], [-6.153, 5.329, 0.314], [-7.692, 2.664, 0.314], [-3.077, 5.329, 0.314], [-4.615, 2.664, 0.314], [0.0, 0.0, 0.314], [-1.538, 2.664, 0.314], [-6.153, 5.329, 2.206], [-7.692, 2.664, 2.206], [-3.077, 5.329, 2.206], [-4.615, 2.664, 2.206], [0.0, 0.0, 2.206], [-1.538, 2.664, 2.206], [0.0, 3.553, 2.831], [-1.538, 0.888, 2.831], [-6.153, 3.553, 2.831], [-7.692, 0.888, 2.831], [-3.077, 3.553, 2.831], [-4.615, 0.888, 2.831], [-0.002, 3.556, 4.714], [-1.54, 0.889, 4.728], [-6.151, 3.556, 4.714], [-7.691, 0.895, 4.717], [-3.076, 3.547, 4.72], [-4.613, 0.889, 4.727], [-7.692, 4.445, 5.331], [-0.0, 1.784, 5.346], [-4.61, 4.437, 5.346], [-6.153, 1.784, 5.346], [-1.543, 4.437, 5.346], [-3.077, 1.776, 5.365], [-7.69, 4.451, 7.203], [-6.158, 1.788, 7.236], [-4.61, 4.43, 7.235], [-9.226, 1.787, 7.236], [-1.544, 4.432, 7.235], [-3.075, 1.768, 7.275], [-6.15, 5.331, 7.833], [-0.002, 5.329, 7.833], [-7.692, 2.694, 7.866], [-3.077, 5.304, 7.886], [-4.628, 2.663, 7.895], [-1.523, 2.664, 7.896], [-6.148, 5.319, 9.69], [-0.004, 5.32, 9.69], [-7.691, 2.73, 9.771], [-3.077, 5.255, 9.775], [-4.655, 2.641, 9.834], [-1.499, 2.642, 9.834], [-3.077, 1.747, 10.277], [-7.692, 4.529, 10.425], [-9.122, 1.711, 10.409], [-6.261, 1.71, 10.41], [-1.454, 4.426, 10.493], [-4.699, 4.425, 10.494], [-3.076, 0.214, 12.014], [-7.69, 0.738, 12.31], [-0.613, 4.468, 12.854], [-5.538, 4.469, 12.855], [-1.258, 1.881, 13.025], [-4.891, 1.883, 13.026], [-7.69, 3.171, 13.768], [-3.073, 4.412, 14.569], [-0.825, 2.974, 15.629], [-5.318, 2.976, 15.63], [-6.157, 0.317, 15.615], [-9.218, 0.316, 15.615], [-3.072, 1.56, 16.511], [-7.688, 2.924, 17.295], [-0.742, 1.523, 18.156], [-5.404, 1.523, 18.155], [-4.59, 4.191, 18.242], [-1.554, 4.191, 18.242], [-7.687, 0.151, 19.098], [-3.072, 1.487, 20.197], [-5.355, 0.0, 20.77], [-0.788, 0.001, 20.771], [-9.277, 2.655, 20.737], [-6.096, 2.655, 20.737]]}}, {"contact_face": "(101)", "contact_strains_percent": [0.6, -5.0], "area_angstrom2": 57.4, "formula": "C56Pb25Rh17Si64", "electron_barrier_eV": 1.35, "hole_barrier_eV": 1.56, "interface_energy_J_per_m2": 1.15, "rough_electron_barrier_at_the_opposite_face_eV": 1.1, "k_mesh": [6, 4, 1], "largest_force_eV_per_angstrom": 0.116, "relaxation_settled": true, "thickest_mixed_layer_angstrom": 0.3, "contact_atoms": 42, "contact_atoms_over_3.6_angstrom_from_the_semiconductors": 27, "structure_from_the_learned_potential": {"lattice_angstrom": [[0.0, 5.329, 0.0], [-10.768, -2.664, 0.0], [4.138, -1.117, 38.277]], "species": ["Pb", "Pb", "Rh", "Rh", "Pb", "Pb", "Pb", "Pb", "Rh", "Rh", "Rh", "Rh", "Si", "Si", "Si", "Si", "Si", "Si", "Si", "C", "C", "C", "C", "C", "C", "C", "Si", "Si", "Si", "Si", "Si", "Si", "Si", "C", "C", "C", "C", "C", "C", "C", "Si", "Si", "Si", "Si", "Si", "Si", "Si", "C", "C", "C", "C", "C", "C", "C", "Si", "Si", "Si", "Si", "Si", "Si", "Si", "C", "C", "C", "C", "C", "C", "C", "Si", "Si", "Si", "Si", "Si", "Si", "Si", "C", "C", "C", "C", "C", "C", "C", "Si", "Si", "Si", "Si", "Si", "Si", "Si", "C", "C", "C", "C", "C", "C", "C", "Si", "Si", "Si", "Si", "Si", "Si", "Si", "C", "C", "C", "C", "C", "C", "C", "Si", "Si", "Si", "Si", "Si", "Si", "Si", "C", "C", "C", "C", "C", "C", "C", "Si", "Si", "Si", "Si", "Si", "Si", "Si", "Rh", "Rh", "Si", "Pb", "Rh", "Pb", "Pb", "Pb", "Rh", "Pb", "Rh", "Pb", "Pb", "Pb", "Pb", "Rh", "Rh", "Pb", "Pb", "Pb", "Pb", "Rh", "Rh", "Pb", "Pb", "Pb", "Pb", "Rh", "Rh", "Pb", "Pb"], "cartesian_positions_angstrom": [[-3.726, 0.943, -14.056], [-9.115, 2.282, -14.074], [-1.166, 4.895, -14.001], [-6.544, 1.0, -13.761], [-0.446, 2.161, -13.629], [-5.821, 3.652, -13.318], [-2.868, 3.737, -12.091], [-8.384, -0.194, -12.006], [-7.675, 2.455, -11.267], [-1.995, 1.029, -11.191], [-0.073, 3.391, -11.152], [-5.096, 0.357, -11.004], [-6.973, -1.126, -9.814], [-9.484, 2.199, -9.826], [-0.045, 1.574, -9.769], [-1.304, 4.689, -9.746], [-3.519, 1.812, -9.717], [-6.064, 1.932, -9.677], [-4.567, 4.021, -9.556], [-7.623, -0.893, -7.989], [-9.243, 1.817, -7.94], [-1.543, 4.461, -7.892], [-0.031, 1.793, -7.882], [-3.135, 1.755, -7.85], [-6.163, 1.752, -7.812], [-4.581, -0.932, -7.741], [-9.213, 0.018, -7.364], [-1.564, 2.67, -7.275], [-7.704, 2.669, -7.266], [-10.764, -2.646, -7.232], [-3.067, -0.006, -7.206], [-6.138, -0.017, -7.212], [-4.632, 2.632, -7.135], [-9.218, 0.003, -5.418], [-6.157, -0.005, -5.331], [-7.699, 2.672, -5.365], [-3.068, -0.0, -5.326], [-4.62, 2.651, -5.283], [-0.002, -0.0, -5.348], [-1.548, 2.67, -5.369], [0.006, 1.785, -4.742], [-7.7, -0.887, -4.726], [-9.229, 1.772, -4.734], [-4.615, -0.889, -4.703], [-6.168, 1.773, -4.705], [-1.534, 4.439, -4.713], [-3.07, 1.773, -4.702], [0.0, 1.776, -2.831], [-7.692, -0.888, -2.831], [-9.23, 1.776, -2.831], [-4.615, -0.888, -2.831], [-6.153, 1.776, -2.831], [-1.538, 4.441, -2.831], [-3.077, 1.776, -2.831], [-1.538, 0.888, -2.204], [-9.23, -1.776, -2.204], [0.0, 3.553, -2.204], [-6.153, 3.553, -2.204], [-7.692, 0.888, -2.204], [-3.077, 3.553, -2.204], [-4.615, 0.888, -2.204], [-1.538, 0.888, -0.317], [-9.23, -1.776, -0.317], [0.0, 3.553, -0.317], [-6.153, 3.553, -0.317], [-7.692, 0.888, -0.317], [-3.077, 3.553, -0.317], [-4.615, 0.888, -0.317], [-9.23, 0.0, 0.314], [-6.153, 0.0, 0.314], [-7.692, 2.664, 0.314], [-3.077, 0.0, 0.314], [-4.615, 2.664, 0.314], [0.0, 0.0, 0.314], [-1.538, 2.664, 0.314], [-9.23, 0.0, 2.206], [-6.153, 0.0, 2.206], [-7.692, 2.664, 2.206], [-3.077, 0.0, 2.206], [-4.615, 2.664, 2.206], [0.0, 0.0, 2.206], [-1.538, 2.664, 2.206], [-1.538, 0.888, 2.831], [-9.23, -1.776, 2.831], [0.0, 3.553, 2.831], [-6.153, 3.553, 2.831], [-7.692, 0.888, 2.831], [-3.077, 3.553, 2.831], [-4.615, 0.888, 2.831], [-1.538, 0.891, 4.727], [-9.231, -1.775, 4.72], [0.002, 3.555, 4.718], [-6.156, 3.555, 4.721], [-7.69, 0.891, 4.719], [-3.078, 3.547, 4.719], [-4.615, 0.887, 4.728], [0.004, 1.782, 5.351], [-7.697, -0.884, 5.345], [-9.226, 1.778, 5.347], [-4.614, -0.895, 5.345], [-6.155, 1.781, 5.348], [-1.54, 4.436, 5.336], [-3.078, 1.775, 5.357], [-1.543, 4.428, 7.217], [-7.698, -0.873, 7.234], [-9.225, 1.786, 7.236], [-4.613, -0.9, 7.239], [-6.159, 1.783, 7.242], [-10.759, -0.88, 7.246], [-3.077, 1.774, 7.267], [-0.013, 5.321, 7.833], [-6.154, 0.001, 7.843], [-3.066, -0.021, 7.857], [-7.694, 2.689, 7.875], [-1.523, 2.669, 7.882], [-4.633, 2.656, 7.885], [-9.222, 0.022, 7.89], [-0.049, 5.301, 9.688], [-6.132, -0.01, 9.713], [-3.064, -0.039, 9.757], [-7.694, 2.723, 9.772], [-1.508, 2.653, 9.8], [-9.213, 0.057, 9.828], [-4.658, 2.636, 9.843], [-3.077, 1.746, 10.287], [-4.617, -0.884, 10.347], [-10.714, -0.958, 10.375], [-9.258, 1.897, 10.409], [-6.248, 1.716, 10.472], [-7.651, -0.804, 10.479], [-1.531, 4.425, 10.549], [-10.096, -2.069, 12.434], [-7.031, 0.892, 12.572], [-7.804, 3.147, 12.746], [-2.328, 1.789, 12.795], [-1.687, 4.438, 12.978], [-4.59, -0.677, 13.081], [-9.897, 0.574, 13.188], [-5.438, 2.131, 14.651], [-8.289, 2.236, 14.934], [-0.175, 0.611, 15.097], [-3.063, 0.663, 15.23], [-7.682, -0.48, 15.56], [-2.307, 3.348, 15.699], [-10.31, 0.764, 17.238], [-4.946, -0.5, 17.121], [-4.208, 2.164, 17.513], [-9.553, -1.876, 17.527], [-1.739, 0.807, 18.021], [-7.057, 2.176, 17.798], [-2.532, 3.569, 19.533], [-7.89, -0.404, 19.436], [-5.374, 3.601, 19.79], [-10.772, -0.402, 19.889], [-4.678, 0.933, 20.224], [-10.096, 2.272, 20.267], [-1.947, 1.019, 21.843], [-7.298, 2.308, 21.637], [-6.562, -0.36, 22.098], [-1.245, 3.682, 22.221], [-4.087, 3.712, 22.578], [-9.506, -0.307, 22.505]]}, "structure_relaxed_in_r2scan": {"lattice_angstrom": [[0.0, 5.329, 0.0], [-10.768, -2.664, 0.0], [4.161, -1.152, 38.214]], "species": ["Pb", "Pb", "Rh", "Rh", "Pb", "Pb", "Pb", "Pb", "Rh", "Rh", "Rh", "Rh", "Si", "Si", "Si", "Si", "Si", "Si", "Si", "C", "C", "C", "C", "C", "C", "C", "Si", "Si", "Si", "Si", "Si", "Si", "Si", "C", "C", "C", "C", "C", "C", "C", "Si", "Si", "Si", "Si", "Si", "Si", "Si", "C", "C", "C", "C", "C", "C", "C", "Si", "Si", "Si", "Si", "Si", "Si", "Si", "C", "C", "C", "C", "C", "C", "C", "Si", "Si", "Si", "Si", "Si", "Si", "Si", "C", "C", "C", "C", "C", "C", "C", "Si", "Si", "Si", "Si", "Si", "Si", "Si", "C", "C", "C", "C", "C", "C", "C", "Si", "Si", "Si", "Si", "Si", "Si", "Si", "C", "C", "C", "C", "C", "C", "C", "Si", "Si", "Si", "Si", "Si", "Si", "Si", "C", "C", "C", "C", "C", "C", "C", "Si", "Si", "Si", "Si", "Si", "Si", "Si", "Rh", "Rh", "Si", "Pb", "Rh", "Pb", "Pb", "Pb", "Rh", "Pb", "Rh", "Pb", "Pb", "Pb", "Pb", "Rh", "Rh", "Pb", "Pb", "Pb", "Pb", "Rh", "Rh", "Pb", "Pb", "Pb", "Pb", "Rh", "Rh", "Pb", "Pb"], "cartesian_positions_angstrom": [[-3.733, 0.943, -14.047], [-9.114, 2.285, -14.076], [-1.162, 4.911, -13.983], [-6.545, 1.024, -13.774], [-0.443, 2.189, -13.645], [-5.827, 3.667, -13.318], [-2.858, 3.756, -12.077], [-8.364, -0.198, -12.033], [-7.704, 2.443, -11.258], [-1.96, 1.037, -11.192], [-0.043, 3.39, -11.136], [-5.102, 0.346, -10.983], [-6.981, -1.102, -9.835], [-9.458, 2.158, -9.804], [-0.048, 1.583, -9.762], [-1.299, 4.688, -9.748], [-3.51, 1.783, -9.736], [-6.081, 1.933, -9.677], [-4.586, 4.013, -9.558], [-7.623, -0.897, -7.982], [-9.243, 1.814, -7.924], [-1.54, 4.461, -7.895], [-0.028, 1.784, -7.878], [-3.136, 1.756, -7.859], [-6.162, 1.757, -7.809], [-4.587, -0.935, -7.742], [-9.212, 0.014, -7.36], [-1.564, 2.666, -7.282], [-7.699, 2.667, -7.262], [-10.764, -2.651, -7.219], [-3.07, -0.005, -7.216], [-6.142, -0.016, -7.215], [-4.629, 2.633, -7.134], [-9.22, 0.0, -5.409], [-6.157, -0.008, -5.33], [-7.696, 2.672, -5.359], [-3.068, -0.005, -5.328], [-4.62, 2.648, -5.282], [-0.001, -0.001, -5.34], [-1.55, 2.669, -5.366], [0.004, 1.785, -4.741], [-7.7, -0.888, -4.726], [-9.227, 1.771, -4.734], [-4.616, -0.891, -4.705], [-6.168, 1.769, -4.706], [-1.536, 4.437, -4.715], [-3.07, 1.769, -4.705], [0.0, 1.776, -2.831], [-7.692, -0.888, -2.831], [-9.23, 1.776, -2.831], [-4.615, -0.888, -2.831], [-6.153, 1.776, -2.831], [-1.538, 4.441, -2.831], [-3.077, 1.776, -2.831], [-1.538, 0.888, -2.204], [-9.23, -1.776, -2.204], [0.0, 3.553, -2.204], [-6.153, 3.553, -2.204], [-7.692, 0.888, -2.204], [-3.077, 3.553, -2.204], [-4.615, 0.888, -2.204], [-1.538, 0.888, -0.317], [-9.23, -1.776, -0.317], [0.0, 3.553, -0.317], [-6.153, 3.553, -0.317], [-7.692, 0.888, -0.317], [-3.077, 3.553, -0.317], [-4.615, 0.888, -0.317], [-9.23, 0.0, 0.314], [-6.153, 0.0, 0.314], [-7.692, 2.664, 0.314], [-3.077, 0.0, 0.314], [-4.615, 2.664, 0.314], [0.0, 0.0, 0.314], [-1.538, 2.664, 0.314], [-9.23, 0.0, 2.206], [-6.153, 0.0, 2.206], [-7.692, 2.664, 2.206], [-3.077, 0.0, 2.206], [-4.615, 2.664, 2.206], [0.0, 0.0, 2.206], [-1.538, 2.664, 2.206], [-1.538, 0.888, 2.831], [-9.23, -1.776, 2.831], [0.0, 3.553, 2.831], [-6.153, 3.553, 2.831], [-7.692, 0.888, 2.831], [-3.077, 3.553, 2.831], [-4.615, 0.888, 2.831], [-1.54, 0.889, 4.725], [-9.23, -1.775, 4.718], [0.001, 3.552, 4.715], [-6.154, 3.552, 4.719], [-7.689, 0.89, 4.716], [-3.079, 3.548, 4.714], [-4.613, 0.886, 4.725], [0.002, 1.78, 5.354], [-7.694, -0.884, 5.348], [-9.227, 1.776, 5.345], [-4.614, -0.894, 5.35], [-6.152, 1.778, 5.351], [-1.542, 4.434, 5.34], [-3.077, 1.778, 5.362], [-1.542, 4.425, 7.216], [-7.691, -0.877, 7.234], [-9.223, 1.78, 7.228], [-4.61, -0.901, 7.239], [-6.155, 1.775, 7.24], [-10.757, -0.885, 7.243], [-3.072, 1.774, 7.266], [-0.009, 5.315, 7.835], [-6.148, -0.003, 7.858], [-3.062, -0.019, 7.868], [-7.691, 2.681, 7.872], [-1.517, 2.665, 7.895], [-4.63, 2.653, 7.895], [-9.22, 0.018, 7.894], [-0.039, 5.294, 9.687], [-6.131, -0.012, 9.734], [-3.057, -0.034, 9.762], [-7.691, 2.703, 9.755], [-1.501, 2.649, 9.815], [-9.207, 0.046, 9.818], [-4.655, 2.641, 9.842], [-3.077, 1.75, 10.306], [-4.606, -0.883, 10.349], [-10.702, -0.968, 10.39], [-9.252, 1.879, 10.414], [-6.239, 1.719, 10.497], [-7.654, -0.838, 10.454], [-1.524, 4.433, 10.541], [-10.098, -2.043, 12.453], [-7.038, 0.965, 12.613], [-7.803, 3.212, 12.72], [-2.356, 1.81, 12.817], [-1.708, 4.467, 12.982], [-4.606, -0.652, 13.081], [-9.955, 0.589, 13.186], [-5.442, 2.153, 14.642], [-8.344, 2.263, 14.875], [-0.206, 0.617, 15.117], [-3.109, 0.67, 15.253], [-7.721, -0.461, 15.506], [-2.329, 3.359, 15.692], [-10.308, 0.74, 17.22], [-4.973, -0.478, 17.097], [-4.186, 2.195, 17.532], [-9.563, -1.916, 17.575], [-1.75, 0.826, 18.025], [-7.057, 2.196, 17.771], [-2.541, 3.577, 19.501], [-7.881, -0.394, 19.403], [-5.411, 3.587, 19.745], [-10.796, -0.415, 19.872], [-4.675, 0.929, 20.214], [-10.079, 2.262, 20.236], [-1.938, 0.999, 21.781], [-7.299, 2.291, 21.59], [-6.508, -0.37, 22.053], [-1.221, 3.672, 22.123], [-4.064, 3.682, 22.549], [-9.493, -0.32, 22.481]]}}, {"contact_face": "(211)", "contact_strains_percent": [6.4, -6.9], "area_angstrom2": 49.2, "formula": "C54Pb17Rh11Si59", "electron_barrier_eV": 0.95, "hole_barrier_eV": 1.96, "interface_energy_J_per_m2": 1.07, "rough_electron_barrier_at_the_opposite_face_eV": 1.61, "k_mesh": [6, 4, 1], "largest_force_eV_per_angstrom": 0.118, "relaxation_settled": true, "thickest_mixed_layer_angstrom": 0.0, "contact_atoms": 28, "contact_atoms_over_3.6_angstrom_from_the_semiconductors": 17, "structure_from_the_learned_potential": {"lattice_angstrom": [[0.0, 5.329, 0.0], [-9.23, 0.0, 0.0], [1.078, 1.406, 37.593]], "species": ["Rh", "Pb", "Pb", "Pb", "Pb", "Rh", "Rh", "Rh", "Pb", "Si", "Si", "Si", "Si", "Si", "C", "C", "C", "C", "C", "C", "Si", "Si", "Si", "Si", "Si", "Si", "C", "C", "C", "C", "C", "C", "Si", "Si", "Si", "Si", "Si", "Si", "C", "C", "C", "C", "C", "C", "Si", "Si", "Si", "Si", "Si", "Si", "C", "C", "C", "C", "C", "C", "Si", "Si", "Si", "Si", "Si", "Si", "C", "C", "C", "C", "C", "C", "Si", "Si", "Si", "Si", "Si", "Si", "C", "C", "C", "C", "C", "C", "Si", "Si", "Si", "Si", "Si", "Si", "C", "C", "C", "C", "C", "C", "Si", "Si", "Si", "Si", "Si", "Si", "C", "C", "C", "C", "C", "C", "Si", "Si", "Si", "Si", "Si", "Si", "C", "C", "C", "C", "C", "C", "Si", "Si", "Si", "Si", "Si", "Si", "Rh", "Rh", "Rh", "Pb", "Pb", "Pb", "Pb", "Rh", "Pb", "Pb", "Pb", "Pb", "Rh", "Rh", "Pb", "Pb", "Pb", "Pb", "Rh"], "cartesian_positions_angstrom": [[-4.378, 5.039, -16.639], [-9.216, 2.162, -16.069], [-3.882, 2.359, -15.995], [-6.889, 4.868, -15.263], [-1.942, 4.905, -15.218], [-4.583, 3.774, -13.736], [-7.688, 2.379, -13.659], [-1.575, 2.409, -13.637], [-4.663, 1.095, -12.843], [-9.22, 3.587, -12.29], [-6.454, 3.818, -12.288], [-2.772, 3.858, -12.263], [-7.892, 0.577, -12.203], [-1.358, 0.59, -12.184], [-6.18, 3.566, -10.419], [-3.051, 3.569, -10.407], [-4.619, 0.914, -10.406], [-9.23, 3.526, -10.381], [-7.722, 0.868, -10.342], [-1.51, 0.872, -10.329], [-4.618, 4.468, -9.833], [-3.084, 1.776, -9.81], [-6.154, 1.774, -9.811], [-9.229, 1.767, -9.721], [-7.703, 4.428, -9.726], [-1.527, 4.429, -9.719], [-4.618, 4.442, -7.911], [-6.159, 1.781, -7.896], [-3.076, 1.781, -7.894], [-7.696, 4.434, -7.848], [-1.534, 4.433, -7.844], [-9.23, 1.777, -7.841], [-4.617, 2.667, -7.264], [-3.086, 0.003, -7.254], [-6.148, 0.004, -7.254], [-1.546, 2.658, -7.227], [-7.687, 2.66, -7.227], [-9.23, -0.002, -7.218], [-6.152, 5.331, -5.352], [-7.69, 2.663, -5.337], [-3.081, 5.33, -5.352], [-4.617, 2.667, -5.358], [-0.001, -0.001, -5.332], [-1.543, 2.662, -5.336], [-7.688, 4.441, -4.719], [-0.001, 1.777, -4.716], [-4.616, 4.441, -4.725], [-6.15, 1.776, -4.722], [-1.543, 4.441, -4.72], [-3.082, 1.776, -4.722], [-7.692, 4.441, -2.831], [0.0, 1.776, -2.831], [-4.615, 4.441, -2.831], [-6.153, 1.776, -2.831], [-1.538, 4.441, -2.831], [-3.077, 1.776, -2.831], [0.0, 3.553, -2.204], [-1.538, 0.888, -2.204], [-6.153, 3.553, -2.204], [-7.692, 0.888, -2.204], [-3.077, 3.553, -2.204], [-4.615, 0.888, -2.204], [0.0, 3.553, -0.317], [-1.538, 0.888, -0.317], [-6.153, 3.553, -0.317], [-7.692, 0.888, -0.317], [-3.077, 3.553, -0.317], [-4.615, 0.888, -0.317], [-6.153, 5.329, 0.314], [-7.692, 2.664, 0.314], [-3.077, 5.329, 0.314], [-4.615, 2.664, 0.314], [0.0, 0.0, 0.314], [-1.538, 2.664, 0.314], [-6.153, 5.329, 2.206], [-7.692, 2.664, 2.206], [-3.077, 5.329, 2.206], [-4.615, 2.664, 2.206], [0.0, 0.0, 2.206], [-1.538, 2.664, 2.206], [0.0, 3.553, 2.831], [-1.538, 0.888, 2.831], [-6.153, 3.553, 2.831], [-7.692, 0.888, 2.831], [-3.077, 3.553, 2.831], [-4.615, 0.888, 2.831], [-0.004, 3.551, 4.723], [-1.539, 0.887, 4.727], [-6.154, 3.557, 4.722], [-7.691, 0.888, 4.723], [-3.074, 3.551, 4.724], [-4.613, 0.889, 4.725], [-7.698, 4.439, 5.342], [0.001, 1.774, 5.346], [-4.611, 4.44, 5.341], [-6.153, 1.782, 5.338], [-1.539, 4.441, 5.353], [-3.075, 1.777, 5.351], [-6.154, 1.785, 7.232], [-7.704, 4.439, 7.237], [-4.61, 4.44, 7.239], [-9.226, 1.774, 7.242], [-1.54, 4.442, 7.255], [-3.073, 1.781, 7.254], [-6.159, 5.331, 7.811], [-1.522, 2.661, 7.872], [-4.617, 2.665, 7.869], [-7.698, 2.661, 7.872], [-3.077, 5.334, 7.872], [-0.006, 0.009, 7.882], [-6.16, 5.326, 9.67], [-1.484, 2.64, 9.745], [-7.688, 2.654, 9.792], [-0.012, 5.328, 9.809], [-3.082, 0.016, 9.806], [-4.615, 2.666, 9.812], [-7.686, 4.438, 10.322], [-4.633, 4.461, 10.366], [-1.549, 4.425, 10.368], [-6.161, 1.752, 10.377], [-3.048, 1.805, 10.375], [-9.176, 1.748, 10.568], [-6.187, 5.317, 11.935], [-1.744, 2.811, 12.028], [-8.528, 1.41, 12.92], [-4.08, 3.798, 13.235], [-8.432, 4.048, 13.249], [-1.853, 0.695, 13.711], [-5.763, 1.405, 14.149], [-3.653, 5.243, 15.697], [-8.578, 1.914, 15.941], [-6.382, 4.226, 16.364], [-3.345, 2.549, 16.38], [-0.843, 4.67, 16.852], [-5.945, 1.539, 17.037], [-7.905, 3.142, 18.73], [-3.803, -0.072, 18.522], [-1.366, 2.177, 19.035], [-7.558, 0.49, 19.232], [-5.234, 2.742, 19.512], [-0.936, 4.85, 19.701]]}, "structure_relaxed_in_r2scan": {"lattice_angstrom": [[0.0, 5.329, 0.0], [-9.23, 0.0, 0.0], [1.143, 1.398, 37.588]], "species": ["Rh", "Pb", "Pb", "Pb", "Pb", "Rh", "Rh", "Rh", "Pb", "Si", "Si", "Si", "Si", "Si", "C", "C", "C", "C", "C", "C", "Si", "Si", "Si", "Si", "Si", "Si", "C", "C", "C", "C", "C", "C", "Si", "Si", "Si", "Si", "Si", "Si", "C", "C", "C", "C", "C", "C", "Si", "Si", "Si", "Si", "Si", "Si", "C", "C", "C", "C", "C", "C", "Si", "Si", "Si", "Si", "Si", "Si", "C", "C", "C", "C", "C", "C", "Si", "Si", "Si", "Si", "Si", "Si", "C", "C", "C", "C", "C", "C", "Si", "Si", "Si", "Si", "Si", "Si", "C", "C", "C", "C", "C", "C", "Si", "Si", "Si", "Si", "Si", "Si", "C", "C", "C", "C", "C", "C", "Si", "Si", "Si", "Si", "Si", "Si", "C", "C", "C", "C", "C", "C", "Si", "Si", "Si", "Si", "Si", "Si", "Rh", "Rh", "Rh", "Pb", "Pb", "Pb", "Pb", "Rh", "Pb", "Pb", "Pb", "Pb", "Rh", "Rh", "Pb", "Pb", "Pb", "Pb", "Rh"], "cartesian_positions_angstrom": [[-4.411, 5.026, -16.662], [-9.242, 2.163, -16.071], [-3.907, 2.358, -15.996], [-6.87, 4.845, -15.301], [-1.997, 4.904, -15.211], [-4.578, 3.806, -13.736], [-7.703, 2.367, -13.642], [-1.542, 2.392, -13.621], [-4.652, 1.117, -12.842], [-9.223, 3.598, -12.271], [-6.447, 3.788, -12.286], [-2.766, 3.823, -12.257], [-7.844, 0.578, -12.2], [-1.39, 0.596, -12.176], [-6.18, 3.57, -10.415], [-3.044, 3.574, -10.402], [-4.615, 0.922, -10.415], [-9.225, 3.534, -10.365], [-7.719, 0.866, -10.339], [-1.507, 0.87, -10.325], [-4.614, 4.472, -9.836], [-3.077, 1.782, -9.807], [-6.152, 1.78, -9.811], [-9.225, 1.772, -9.72], [-7.698, 4.431, -9.713], [-1.523, 4.432, -9.706], [-4.614, 4.444, -7.912], [-6.158, 1.781, -7.894], [-3.073, 1.781, -7.892], [-7.693, 4.435, -7.841], [-1.532, 4.434, -7.838], [-9.227, 1.778, -7.839], [-4.616, 2.669, -7.269], [-3.083, 0.005, -7.255], [-6.145, 0.005, -7.255], [-1.542, 2.657, -7.228], [-7.685, 2.66, -7.228], [-9.228, 0.001, -7.219], [-6.149, 5.332, -5.351], [-7.688, 2.663, -5.336], [-3.08, 5.331, -5.351], [-4.615, 2.668, -5.359], [0.001, -0.0, -5.331], [-1.54, 2.662, -5.336], [-7.687, 4.441, -4.721], [0.001, 1.777, -4.717], [-4.615, 4.441, -4.727], [-6.149, 1.778, -4.725], [-1.542, 4.441, -4.722], [-3.08, 1.777, -4.725], [-7.692, 4.441, -2.831], [0.0, 1.776, -2.831], [-4.615, 4.441, -2.831], [-6.153, 1.776, -2.831], [-1.538, 4.441, -2.831], [-3.077, 1.776, -2.831], [0.0, 3.553, -2.204], [-1.538, 0.888, -2.204], [-6.153, 3.553, -2.204], [-7.692, 0.888, -2.204], [-3.077, 3.553, -2.204], [-4.615, 0.888, -2.204], [0.0, 3.553, -0.317], [-1.538, 0.888, -0.317], [-6.153, 3.553, -0.317], [-7.692, 0.888, -0.317], [-3.077, 3.553, -0.317], [-4.615, 0.888, -0.317], [-6.153, 5.329, 0.314], [-7.692, 2.664, 0.314], [-3.077, 5.329, 0.314], [-4.615, 2.664, 0.314], [0.0, 0.0, 0.314], [-1.538, 2.664, 0.314], [-6.153, 5.329, 2.206], [-7.692, 2.664, 2.206], [-3.077, 5.329, 2.206], [-4.615, 2.664, 2.206], [0.0, 0.0, 2.206], [-1.538, 2.664, 2.206], [0.0, 3.553, 2.831], [-1.538, 0.888, 2.831], [-6.153, 3.553, 2.831], [-7.692, 0.888, 2.831], [-3.077, 3.553, 2.831], [-4.615, 0.888, 2.831], [-0.003, 3.552, 4.721], [-1.538, 0.889, 4.724], [-6.152, 3.556, 4.721], [-7.689, 0.889, 4.72], [-3.075, 3.552, 4.722], [-4.612, 0.888, 4.724], [-7.696, 4.441, 5.344], [0.002, 1.775, 5.347], [-4.61, 4.44, 5.347], [-6.15, 1.781, 5.344], [-1.54, 4.442, 5.354], [-3.074, 1.778, 5.354], [-6.151, 1.78, 7.233], [-7.7, 4.44, 7.234], [-4.611, 4.441, 7.242], [-9.226, 1.774, 7.234], [-1.541, 4.441, 7.249], [-3.07, 1.783, 7.25], [-6.158, 5.329, 7.832], [-1.519, 2.661, 7.883], [-4.612, 2.664, 7.88], [-7.695, 2.66, 7.872], [-3.075, 5.339, 7.884], [-0.008, 0.007, 7.884], [-6.157, 5.329, 9.689], [-1.476, 2.639, 9.758], [-7.683, 2.655, 9.775], [-0.009, 5.326, 9.796], [-3.076, 0.024, 9.805], [-4.608, 2.669, 9.804], [-7.698, 4.426, 10.334], [-4.62, 4.461, 10.377], [-1.546, 4.431, 10.387], [-6.157, 1.765, 10.38], [-3.043, 1.815, 10.421], [-9.164, 1.746, 10.564], [-6.211, 5.316, 11.916], [-1.762, 2.863, 12.085], [-8.57, 1.412, 12.888], [-4.107, 3.782, 13.214], [-8.464, 4.05, 13.254], [-1.909, 0.624, 13.638], [-5.794, 1.404, 14.145], [-3.714, 5.255, 15.686], [-8.596, 1.922, 15.884], [-6.404, 4.202, 16.377], [-3.35, 2.544, 16.318], [-0.878, 4.626, 16.858], [-5.986, 1.508, 17.002], [-7.869, 3.156, 18.757], [-3.793, -0.037, 18.501], [-1.313, 2.182, 19.068], [-7.53, 0.507, 19.216], [-5.194, 2.729, 19.475], [-0.865, 4.864, 19.745]]}}, {"contact_face": "(310)", "contact_strains_percent": [4.6, 0.2], "area_angstrom2": 65.6, "formula": "C64Pb24Rh15Si73", "electron_barrier_eV": 1.0, "hole_barrier_eV": 1.91, "interface_energy_J_per_m2": 1.4, "rough_electron_barrier_at_the_opposite_face_eV": 1.28, "k_mesh": [4, 4, 1], "largest_force_eV_per_angstrom": 0.086, "relaxation_settled": true, "thickest_mixed_layer_angstrom": 0.5, "contact_atoms": 39, "contact_atoms_over_3.6_angstrom_from_the_semiconductors": 23, "structure_from_the_learned_potential": {"lattice_angstrom": [[-6.153, 0.0, 0.0], [3.077, -10.658, 0.0], [2.555, -3.601, 36.227]], "species": ["Pb", "Pb", "Rh", "Rh", "Pb", "Pb", "Pb", "Pb", "Pb", "Pb", "Rh", "Rh", "Rh", "Rh", "Si", "Si", "Si", "Si", "Si", "Si", "Si", "Si", "C", "C", "C", "C", "C", "C", "C", "C", "Si", "Si", "Si", "Si", "Si", "Si", "Si", "Si", "C", "C", "C", "C", "C", "C", "C", "C", "Si", "Si", "Si", "Si", "Si", "Si", "Si", "Si", "C", "C", "C", "C", "C", "C", "C", "C", "Si", "Si", "Si", "Si", "Si", "Si", "Si", "Si", "C", "C", "C", "C", "C", "C", "C", "C", "Si", "Si", "Si", "Si", "Si", "Si", "Si", "Si", "C", "C", "C", "C", "C", "C", "C", "C", "Si", "Si", "Si", "Si", "Si", "Si", "Si", "Si", "C", "C", "C", "C", "C", "C", "C", "C", "Si", "Si", "Si", "Si", "Si", "Si", "Si", "Si", "C", "C", "C", "C", "C", "C", "C", "C", "Si", "Si", "Si", "Si", "Si", "Si", "Si", "Si", "C", "C", "C", "C", "C", "C", "C", "C", "Si", "Si", "Si", "Si", "Si", "Si", "Si", "Si", "Rh", "Si", "Pb", "Rh", "Rh", "Pb", "Pb", "Pb", "Pb", "Pb", "Rh", "Rh", "Pb", "Pb", "Pb", "Pb", "Rh", "Rh", "Pb", "Pb", "Pb", "Pb", "Rh", "Rh", "Pb", "Pb"], "cartesian_positions_angstrom": [[1.456, -8.34, -15.184], [-1.543, -1.039, -15.057], [0.029, -3.47, -14.764], [-3.12, -3.892, -14.355], [-1.602, -9.623, -14.424], [-1.883, -6.37, -13.666], [1.099, -5.396, -12.962], [-4.46, -1.815, -12.973], [-1.307, -3.07, -12.321], [1.515, -9.668, -12.229], [-3.046, -7.573, -11.237], [-2.984, -4.823, -11.154], [0.059, -7.407, -11.136], [-0.108, -1.02, -10.877], [-1.553, -6.223, -9.925], [1.667, -6.286, -9.902], [-2.693, -9.331, -9.815], [0.416, -3.148, -9.757], [-0.229, -9.188, -9.687], [-1.997, -0.871, -9.618], [-3.312, -3.192, -9.633], [-4.413, -0.869, -9.58], [-1.533, -6.216, -7.99], [1.564, -6.221, -7.988], [-3.06, -8.952, -7.935], [0.008, -3.5, -7.9], [-0.002, -8.911, -7.84], [-3.082, -3.526, -7.805], [-1.6, -0.881, -7.78], [-4.611, -0.884, -7.731], [0.013, -5.319, -7.347], [1.556, -8.016, -7.328], [-3.064, -5.329, -7.302], [-1.543, -7.998, -7.286], [-1.541, -2.662, -7.212], [-0.028, -0.015, -7.203], [-4.616, -2.662, -7.16], [-0.017, -10.646, -7.115], [-1.544, -7.987, -5.376], [-3.073, -5.335, -5.386], [-4.619, -2.668, -5.295], [1.546, -7.991, -5.398], [0.003, -5.33, -5.412], [-1.532, -2.668, -5.326], [-3.084, 0.007, -5.269], [-0.013, 0.0, -5.321], [-3.08, -8.874, -4.726], [1.541, -6.219, -4.749], [-0.002, -3.565, -4.714], [0.003, -8.863, -4.721], [-1.535, -6.215, -4.742], [-3.073, -3.563, -4.715], [-4.627, -0.886, -4.692], [-1.541, -0.891, -4.695], [-3.077, -8.882, -2.831], [1.538, -6.217, -2.831], [0.0, -3.553, -2.831], [0.0, -8.882, -2.831], [-1.538, -6.217, -2.831], [-3.077, -3.553, -2.831], [-4.615, -0.888, -2.831], [-1.538, -0.888, -2.831], [1.538, -9.77, -2.204], [0.0, -7.105, -2.204], [-1.538, -4.441, -2.204], [-1.538, -9.77, -2.204], [-3.077, -7.105, -2.204], [-4.615, -4.441, -2.204], [0.0, -1.776, -2.204], [-3.077, -1.776, -2.204], [1.538, -9.77, -0.317], [0.0, -7.105, -0.317], [-1.538, -4.441, -0.317], [-1.538, -9.77, -0.317], [-3.077, -7.105, -0.317], [-4.615, -4.441, -0.317], [0.0, -1.776, -0.317], [-3.077, -1.776, -0.317], [-1.538, -7.993, 0.314], [-3.077, -5.329, 0.314], [-4.615, -2.664, 0.314], [1.538, -7.993, 0.314], [0.0, -5.329, 0.314], [-1.538, -2.664, 0.314], [-3.077, 0.0, 0.314], [0.0, 0.0, 0.314], [-1.538, -7.993, 2.206], [-3.077, -5.329, 2.206], [-4.615, -2.664, 2.206], [1.538, -7.993, 2.206], [0.0, -5.329, 2.206], [-1.538, -2.664, 2.206], [-3.077, 0.0, 2.206], [0.0, 0.0, 2.206], [1.538, -9.77, 2.831], [0.0, -7.105, 2.831], [-1.538, -4.441, 2.831], [-1.538, -9.77, 2.831], [-3.077, -7.105, 2.831], [-4.615, -4.441, 2.831], [0.0, -1.776, 2.831], [-3.077, -1.776, 2.831], [1.541, -9.771, 4.725], [-0.002, -7.106, 4.725], [-1.541, -4.439, 4.724], [-1.535, -9.768, 4.722], [-3.08, -7.105, 4.722], [-4.618, -4.437, 4.725], [0.002, -1.774, 4.725], [-3.074, -1.777, 4.723], [-3.073, -8.883, 5.345], [1.535, -6.214, 5.34], [-0.005, -3.548, 5.349], [0.003, -8.884, 5.348], [-1.543, -6.216, 5.338], [-3.079, -3.551, 5.348], [-4.609, -0.886, 5.345], [-1.537, -0.89, 5.352], [-1.551, -6.214, 7.232], [-4.601, -0.883, 7.234], [1.531, -6.212, 7.238], [-3.065, -8.886, 7.242], [0.01, -8.885, 7.248], [-1.533, -0.891, 7.247], [-3.085, -3.55, 7.248], [-0.012, -3.546, 7.251], [1.551, -7.991, 7.847], [-0.018, -5.33, 7.848], [-1.527, -7.987, 7.854], [-4.623, -2.647, 7.857], [-3.086, -5.325, 7.862], [-6.141, -0.016, 7.87], [-3.062, -0.01, 7.894], [-1.556, -2.656, 7.887], [-4.63, -2.624, 9.732], [-6.124, -0.027, 9.749], [1.576, -7.978, 9.756], [-0.044, -5.348, 9.752], [-1.506, -7.979, 9.761], [-3.102, -5.333, 9.781], [-3.03, -0.006, 9.806], [-1.579, -2.669, 9.819], [-3.031, -8.901, 10.316], [-0.03, -3.565, 10.303], [0.041, -8.875, 10.344], [1.507, -6.214, 10.365], [-3.137, -3.557, 10.383], [-1.571, -6.219, 10.443], [-4.58, -0.841, 10.522], [-1.485, -0.886, 10.551], [-4.822, -2.877, 12.008], [-2.852, -9.697, 12.494], [1.034, -5.44, 12.935], [-1.133, -0.882, 12.905], [-4.267, -0.501, 13.016], [0.531, -9.052, 12.967], [-2.067, -6.739, 13.328], [-2.289, -3.359, 13.335], [-5.352, -2.618, 14.722], [-2.09, -9.666, 15.228], [-0.541, -5.169, 15.21], [-3.566, -5.16, 15.24], [-2.152, -0.476, 15.654], [0.994, -7.587, 15.702], [-2.071, -6.845, 17.056], [-2.112, -3.344, 16.902], [2.5, -9.374, 17.451], [-0.488, -9.323, 17.498], [0.993, -4.788, 17.665], [-5.19, -1.215, 17.681], [-2.093, -0.497, 19.193], [0.919, -7.614, 19.301], [-3.636, -2.948, 19.304], [-0.587, -3.047, 19.331], [-2.112, -8.998, 19.87], [-2.068, -5.405, 19.836]]}, "structure_relaxed_in_r2scan": {"lattice_angstrom": [[-6.153, 0.0, 0.0], [3.077, -10.658, 0.0], [2.617, -3.544, 36.106]], "species": ["Pb", "Pb", "Rh", "Rh", "Pb", "Pb", "Pb", "Pb", "Pb", "Pb", "Rh", "Rh", "Rh", "Rh", "Si", "Si", "Si", "Si", "Si", "Si", "Si", "Si", "C", "C", "C", "C", "C", "C", "C", "C", "Si", "Si", "Si", "Si", "Si", "Si", "Si", "Si", "C", "C", "C", "C", "C", "C", "C", "C", "Si", "Si", "Si", "Si", "Si", "Si", "Si", "Si", "C", "C", "C", "C", "C", "C", "C", "C", "Si", "Si", "Si", "Si", "Si", "Si", "Si", "Si", "C", "C", "C", "C", "C", "C", "C", "C", "Si", "Si", "Si", "Si", "Si", "Si", "Si", "Si", "C", "C", "C", "C", "C", "C", "C", "C", "Si", "Si", "Si", "Si", "Si", "Si", "Si", "Si", "C", "C", "C", "C", "C", "C", "C", "C", "Si", "Si", "Si", "Si", "Si", "Si", "Si", "Si", "C", "C", "C", "C", "C", "C", "C", "C", "Si", "Si", "Si", "Si", "Si", "Si", "Si", "Si", "C", "C", "C", "C", "C", "C", "C", "C", "Si", "Si", "Si", "Si", "Si", "Si", "Si", "Si", "Rh", "Si", "Pb", "Rh", "Rh", "Pb", "Pb", "Pb", "Pb", "Pb", "Rh", "Rh", "Pb", "Pb", "Pb", "Pb", "Rh", "Rh", "Pb", "Pb", "Pb", "Pb", "Rh", "Rh", "Pb", "Pb"], "cartesian_positions_angstrom": [[1.315, -8.367, -15.191], [-1.649, -0.99, -14.922], [-0.002, -3.46, -14.659], [-3.131, -4.039, -14.243], [-1.709, -9.667, -14.469], [-1.922, -6.493, -13.693], [1.031, -5.491, -12.942], [-4.442, -1.879, -12.988], [-1.257, -3.137, -12.186], [1.443, -9.641, -12.261], [-3.071, -7.572, -11.247], [-3.086, -4.819, -11.132], [0.006, -7.445, -11.114], [-0.088, -0.914, -10.92], [-1.592, -6.229, -9.942], [1.63, -6.34, -9.899], [-2.695, -9.319, -9.821], [0.422, -3.109, -9.817], [-0.231, -9.2, -9.663], [-1.955, -0.838, -9.629], [-3.286, -3.182, -9.626], [-4.423, -0.859, -9.57], [-1.543, -6.212, -8.001], [1.56, -6.233, -7.989], [-3.051, -8.948, -7.931], [0.022, -3.492, -7.935], [0.001, -8.918, -7.822], [-3.077, -3.515, -7.804], [-1.594, -0.876, -7.778], [-4.607, -0.882, -7.719], [0.01, -5.317, -7.372], [1.56, -8.018, -7.323], [-3.069, -5.326, -7.316], [-1.54, -7.991, -7.288], [-1.529, -2.655, -7.223], [-0.021, -0.006, -7.202], [-4.614, -2.657, -7.159], [-0.01, -10.648, -7.105], [-1.542, -7.982, -5.373], [-3.072, -5.333, -5.39], [-4.617, -2.666, -5.296], [1.55, -7.988, -5.392], [0.004, -5.323, -5.422], [-1.527, -2.665, -5.33], [-3.08, 0.01, -5.261], [-0.008, 0.004, -5.317], [-3.077, -8.871, -4.728], [1.54, -6.214, -4.754], [0.001, -3.564, -4.718], [0.005, -8.86, -4.722], [-1.532, -6.21, -4.748], [-3.069, -3.563, -4.722], [-4.624, -0.886, -4.693], [-1.536, -0.891, -4.696], [-3.077, -8.882, -2.831], [1.538, -6.217, -2.831], [0.0, -3.553, -2.831], [0.0, -8.882, -2.831], [-1.538, -6.217, -2.831], [-3.077, -3.553, -2.831], [-4.615, -0.888, -2.831], [-1.538, -0.888, -2.831], [1.538, -9.77, -2.204], [0.0, -7.105, -2.204], [-1.538, -4.441, -2.204], [-1.538, -9.77, -2.204], [-3.077, -7.105, -2.204], [-4.615, -4.441, -2.204], [0.0, -1.776, -2.204], [-3.077, -1.776, -2.204], [1.538, -9.77, -0.317], [0.0, -7.105, -0.317], [-1.538, -4.441, -0.317], [-1.538, -9.77, -0.317], [-3.077, -7.105, -0.317], [-4.615, -4.441, -0.317], [0.0, -1.776, -0.317], [-3.077, -1.776, -0.317], [-1.538, -7.993, 0.314], [-3.077, -5.329, 0.314], [-4.615, -2.664, 0.314], [1.538, -7.993, 0.314], [0.0, -5.329, 0.314], [-1.538, -2.664, 0.314], [-3.077, 0.0, 0.314], [0.0, 0.0, 0.314], [-1.538, -7.993, 2.206], [-3.077, -5.329, 2.206], [-4.615, -2.664, 2.206], [1.538, -7.993, 2.206], [0.0, -5.329, 2.206], [-1.538, -2.664, 2.206], [-3.077, 0.0, 2.206], [0.0, 0.0, 2.206], [1.538, -9.77, 2.831], [0.0, -7.105, 2.831], [-1.538, -4.441, 2.831], [-1.538, -9.77, 2.831], [-3.077, -7.105, 2.831], [-4.615, -4.441, 2.831], [0.0, -1.776, 2.831], [-3.077, -1.776, 2.831], [1.54, -9.771, 4.722], [-0.003, -7.105, 4.721], [-1.54, -4.439, 4.722], [-1.535, -9.77, 4.717], [-3.08, -7.105, 4.719], [-4.618, -4.439, 4.723], [0.001, -1.775, 4.72], [-3.073, -1.776, 4.719], [-3.072, -8.882, 5.346], [1.535, -6.214, 5.344], [-0.004, -3.548, 5.352], [0.002, -8.882, 5.349], [-1.543, -6.216, 5.345], [-3.079, -3.549, 5.351], [-4.61, -0.886, 5.346], [-1.536, -0.889, 5.354], [-1.55, -6.218, 7.234], [-4.602, -0.879, 7.228], [1.53, -6.214, 7.235], [-3.065, -8.883, 7.235], [0.009, -8.881, 7.241], [-1.533, -0.891, 7.244], [-3.084, -3.55, 7.247], [-0.009, -3.548, 7.249], [1.553, -7.991, 7.855], [-0.017, -5.332, 7.862], [-1.527, -7.99, 7.871], [-4.621, -2.642, 7.858], [-3.086, -5.329, 7.871], [-6.142, -0.01, 7.873], [-3.062, -0.003, 7.892], [-1.551, -2.657, 7.89], [-4.626, -2.61, 9.729], [-6.127, -0.022, 9.743], [1.577, -7.981, 9.756], [-0.033, -5.341, 9.763], [-1.507, -7.984, 9.784], [-3.099, -5.334, 9.782], [-3.029, -0.002, 9.788], [-1.566, -2.674, 9.821], [-3.038, -8.905, 10.339], [-0.011, -3.563, 10.325], [0.049, -8.883, 10.354], [1.514, -6.218, 10.375], [-3.133, -3.56, 10.368], [-1.57, -6.215, 10.461], [-4.577, -0.821, 10.515], [-1.491, -0.886, 10.532], [-4.756, -2.862, 11.98], [-2.965, -9.722, 12.52], [1.076, -5.403, 12.953], [-1.195, -0.955, 12.866], [-4.309, -0.466, 12.975], [0.493, -9.027, 12.985], [-2.005, -6.746, 13.347], [-2.19, -3.505, 13.363], [-5.316, -2.569, 14.706], [-2.151, -9.625, 15.221], [-0.474, -5.154, 15.262], [-3.536, -5.222, 15.268], [-2.234, -0.449, 15.597], [1.017, -7.615, 15.703], [-2.025, -6.834, 17.047], [-2.152, -3.316, 16.806], [2.441, -9.368, 17.489], [-0.528, -9.214, 17.522], [1.009, -4.793, 17.649], [-5.23, -1.149, 17.607], [-2.138, -0.491, 19.098], [0.924, -7.547, 19.321], [-3.713, -2.896, 19.184], [-0.609, -3.033, 19.145], [-2.128, -8.926, 19.827], [-2.15, -5.305, 19.763]]}}], "notes_on_the_results": {"notes": ["the search could add or remove atoms at the chemical potentials given, as if from a reservoir, and the interface energy includes what that gained; had the two crystals been their only source, with pure elements left over, the same cells would give 1.61 J/m², or less if those elements reacted in turn"]}, "run_times": ["structure search with the learned potential PET-MAD, 4 runs (134 to 176 atoms): 476 to 795 s each on 16 vCPUs (Intel Xeon).", "r²SCAN relaxation in our DFT code, 4 runs (134 to 176 atoms): 101 to 472 s each on 16 vCPUs (AMD EPYC, Intel Xeon).", "r²SCAN single point in our DFT code (134 atoms): 811 s on 16 vCPUs (Intel Xeon).", "r²SCAN single point in our DFT code, 3 runs (141 to 176 atoms): 202 to 286 s each on 16 vCPUs (AMD EPYC, Intel Xeon)."]}